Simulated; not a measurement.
{"formula": "Ra2LaMoO6", "space_group": "C2/m", "property": "Bader charges", "method": {"name": "r²SCAN+U (U = 2.7 eV on Mo), with Bader's analysis of the density", "program": "our DFT code", "known_error": "In our tests on over 100 crystals, our DFT code's and VASP's mean charges of an element differed by 0.01 e in the median, and by about 0.3 e at most, in perchlorates, where our DFT code's match a calculation with all the electrons."}, "notes": ["Sites are numbered by element in the order of the structure's list, and are given only where an element's atoms differ by 0.05 e or more.", "A Bader charge is not an oxidation state: in a salt it's usually smaller, and in an alloy it also counts how the atoms share the space.", "Our own script averages the atoms' charges, and gives any maximum of the density on a bond between two like atoms of a non-metal or metalloid to those atoms.", "The values leave out spin–orbit coupling.", "The remaining notes are on the crystal's structure and ground state.", "Nearly all the compounds of Ra from which the hull is built are copies of like elements' compounds, so a missing competing phase is likelier than usual.", "The gap in r²SCAN+U may be too narrow, but a U on Mo or W can also open a gap in a crystal that is really a metal.", "r²SCAN+U can choose the wrong magnetic order, or give one to a crystal that really has none.", "A U can give moments to a compound with one d electron that really has none, as it does the metal SrVO₃, and VO₂, whose ions really pair."], "values": {"mean_charges_e": {"Ra": 1.62, "La": 2.07, "Mo": 2.66, "O": -1.33}, "charges_of_unlike_sites_e": {"O1": -1.35, "O2": -1.29, "O3": -1.34}, "mean_basin_volumes_Å3": {"Ra": 26.6, "La": 17.5, "Mo": 9.3, "O": 14.2}}, "structure": {"cell": {"a": 8.609, "b": 8.79, "c": 6.129, "beta": 134.53}, "sites": [["Ra", "4g", 0, 0.2512, 0], ["La", "2c", 0, 0, 0.5], ["Mo", "2d", 0, 0.5, 0.5], ["O", "4h", 0, 0.2693, 0.5], ["O", "4i", 0.2537, 0, 0.4489], ["O", "4i", 0.2955, 0, 0.0392]], "relaxed_in": "r²SCAN+U (U = 2.7 eV on Mo)", "starting_structure": "a guess, made by putting other elements into another crystal's structure, with its cell estimated from like compounds, by learned potentials and a fit to DFT's volumes"}, "ground_state": {"method": "r²SCAN+U", "program": "our DFT code", "energy_above_hull_meV_per_atom": 0, "magnetic_order": "antiferromagnetic"}, "notes_on_the_results": {"notes": ["The remaining notes are on the crystal's structure and ground state.", "The crystal's relaxation began in space group P-1 with 10 atoms in the primitive cell, and ended within 0.03 Å of the higher symmetry of space group C2/m."]}, "run_times": {"this_property": ["Our DFT code, r²SCAN+U single point with Bader charges (20 atoms, 108 k-points, spin-polarised): 58 s on 16 vCPUs (Intel Xeon)."]}}